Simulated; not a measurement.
{"formula": "Pt2AlCrO8", "space_group": "Immm", "property": "phonon spectrum", "method": {"name": "harmonic phonons by finite displacements in r²SCAN", "program": "The DFT code for the forces and phonopy 4.13 for the interpolation, with our own scripts for the force constants and sums", "known_error": "In our tests on crystals that r²SCAN makes magnetic metals, the highest optical frequency at Γ, without any longitudinal shift, was typically 4% from the measured one and at worst 19% (12 crystals), but it gave a stable ferromagnet (hcp Co) a large imaginary mode in two programs."}, "notes": ["The force constants are from frozen waves at 5 distinct wavevectors, on a superlattice that is at least 10 Å across.", "The electrons are smeared by 0.15 eV, which weakens any anomaly that comes from the Fermi surface.", "The sums over the modes are given whether or not the crystal survives to each temperature, and leave out anharmonicity, thermal expansion, the electrons' part and the spins' part.", "The k-points can move a metal's low modes far: in our tests a denser mesh raised one by half in one metal, and made a large imaginary one real in another.", "An instability that the Fermi surface causes between the calculated wavevectors could be missed, as could a weak one to a uniform strain.", "The Debye temperature is that of a Debye spectrum with the same mean frequency, and can lie far from the usual one, which rests on the sound waves.", "The dispersion's lines are in the reciprocal axes of the conventional cell, and run from Γ up to the wave that doubles the primitive cell. A point with * is interpolated, which is least sure for the lowest branches, and can make a real mode imaginary.", "Wavevectors q are in the reciprocal axes of the conventional cell.", "The values leave out spin–orbit coupling.", "The remaining notes are on the crystal's structure and ground state.", "Without a U, r²SCAN can turn an insulating oxide or halide with moments into a metal.", "r²SCAN can give a metal moments that are too large, or that the real one lacks, and can choose the wrong order."], "caution": "Some of these results are doubtful; see the notes after them.", "structure": {"cell": {"a": 6.036, "b": 6.28, "c": 6.328}, "sites": [["Pt", "4e", 0.2486, 0, 0], ["Al", "2c", 0.5, 0.5, 0], ["Cr", "2d", 0.5, 0, 0.5], ["O", "4i", 0, 0, 0.2017], ["O", "4j", 0.5, 0, 0.2013], ["O", "8n", 0.2505, 0.3131, 0]], "relaxed_in": "r²SCAN", "starting_structure": "a calculated one, made by putting other elements into a structure from the Materials Project or the Crystallography Open Database and relaxing it with the learned potential PET-OMat"}, "values": {"has_imaginary_modes": false, "highest_frequency_cm-1": 777, "optical_frequencies_at_gamma_cm-1": [149, 171, 184, 187, 231, 278, 292, 294, 312, 348, 354, 366, 368, 390, 398, 404, 416, 450, 525, 540, 561, 586, 613, 616, 636, 655, 655, 673, 695, 723, 727, 739, 774], "frequencies_at_zone_boundary_cm-1": {"q = (0, 0, 1)": [95, 118, 128, 178, 198, 204, 253, 256, 266, 267, 296, 319, 327, 328, 333, 357, 374, 415, 430, 435, 454, 505, 543, 557, 587, 607, 608, 634, 639, 650, 671, 689, 723, 730, 744, 768], "q = (1/2, 0, 1/2)": [107, 116, 143, 158, 188, 200, 239, 248, 281, 310, 314, 316, 324, 336, 343, 372, 377, 379, 384, 402, 461, 490, 526, 569, 593, 602, 634, 635, 645, 656, 677, 687, 707, 729, 758, 758], "q = (0, 1/2, 1/2)": [114, 142, 169, 173, 189, 193, 198, 240, 252, 262, 298, 324, 337, 339, 363, 370, 370, 418, 423, 449, 475, 487, 505, 564, 618, 623, 636, 646, 653, 655, 666, 692, 706, 727, 756, 777], "q = (1/2, 1/2, 0)": [131, 136, 144, 149, 203, 206, 246, 275, 281, 292, 298, 304, 326, 332, 358, 360, 363, 377, 401, 416, 479, 514, 534, 536, 607, 609, 628, 634, 654, 657, 679, 706, 710, 717, 764, 774]}, "dispersion_cm-1": {"(ζ, 0, 0)": {"ζ = 0": [0, 0, 0, 148, 171, 184, 187, 231, 278, 292, 294, 312, 348, 354, 366, 368, 390, 398, 404, 416, 450, 525, 540, 561, 586, 613, 616, 636, 655, 655, 673, 695, 723, 727, 739, 774], "ζ = 1/2*": [94, 122, 125, 150, 196, 216, 241, 250, 267, 304, 310, 320, 322, 329, 340, 370, 376, 378, 396, 418, 452, 493, 528, 579, 592, 604, 610, 619, 643, 657, 677, 708, 712, 720, 758, 763], "ζ = 1": [95, 118, 128, 178, 198, 204, 253, 256, 266, 267, 296, 319, 327, 328, 333, 357, 374, 415, 430, 435, 454, 505, 543, 557, 587, 607, 608, 634, 639, 650, 671, 689, 723, 730, 744, 768]}, "(0, ζ, 0)": {"ζ = 0": [0, 0, 0, 148, 171, 184, 187, 231, 278, 292, 294, 312, 348, 354, 366, 368, 390, 398, 404, 416, 450, 525, 540, 561, 586, 613, 616, 636, 655, 655, 673, 695, 723, 727, 739, 774], "ζ = 1/2*": [89, 90, 159, 183, 184, 194, 206, 223, 269, 275, 303, 325, 332, 338, 360, 372, 382, 400, 428, 454, 485, 486, 506, 561, 609, 617, 634, 644, 647, 653, 670, 695, 723, 723, 760, 776], "ζ = 1": [95, 118, 128, 178, 198, 204, 253, 256, 266, 267, 296, 319, 327, 328, 333, 357, 374, 415, 430, 435, 454, 505, 543, 557, 587, 607, 608, 634, 639, 650, 671, 689, 723, 730, 744, 768]}, "(0, 0, ζ)": {"ζ = 0": [0, 0, 0, 148, 171, 184, 187, 231, 278, 292, 294, 312, 348, 354, 366, 368, 390, 398, 404, 416, 450, 525, 540, 561, 586, 613, 616, 636, 655, 655, 673, 695, 723, 727, 739, 774], "ζ = 1/2*": [56, 101, 156, 181, 185, 216, 219, 239, 241, 274, 275, 313, 321, 355, 361, 363, 370, 418, 420, 432, 449, 518, 528, 551, 587, 609, 632, 636, 654, 664, 671, 689, 709, 728, 737, 772], "ζ = 1": [95, 118, 128, 178, 198, 204, 253, 256, 266, 267, 296, 319, 327, 328, 333, 357, 374, 415, 430, 435, 454, 505, 543, 557, 587, 607, 608, 634, 639, 650, 671, 689, 723, 730, 744, 768]}}, "density_of_states": {"bin_width_cm-1": 40, "percent_of_modes": [0, 1, 3, 6, 6, 5, 7, 8, 8, 8, 6, 3, 3, 4, 2, 10, 9, 6, 5, 3]}, "mean_frequency_cm-1": 437, "mean_frequency_by_element_cm-1": {"Pt": 218, "Al": 374, "Cr": 314, "O": 514}, "debye_temperature_of_the_mean_frequency_K": 837, "widest_gap_cm-1": 7, "branch_groups": [{"branches": 24, "range_cm-1": [0, 579], "kinetic_energy_percent": {"O": 52, "Pt": 24, "Cr": 12, "Al": 12}}, {"branches": 10, "range_cm-1": [586, 731], "kinetic_energy_percent": {"O": 95}}, {"branches": 2, "range_cm-1": [737, 777], "kinetic_energy_percent": {"O": 98}}], "zero_point_energy_meV_per_atom": 81.2, "vibrational_free_energy_meV_per_atom": {"50 K": 81, "100 K": 80, "200 K": 75, "298 K": 63, "600 K": -5, "1000 K": -150}, "vibrational_entropy_J_per_K_mol_atoms": {"50 K": 0.5, "100 K": 2.5, "200 K": 8.4, "298 K": 14.3, "600 K": 28.5, "1000 K": 40.4}, "isochoric_heat_capacity_J_per_K_mol_atoms": {"50 K": 1.3, "100 K": 5.1, "200 K": 12.5, "298 K": 17.2, "600 K": 22.5, "1000 K": 24.0}, "isochoric_specific_heat_at_298_K_J_per_g_K": 0.346, "mean_on_site_force_constant_N_per_m": {"Pt": 767, "Al": 239, "Cr": 341, "O": 280}, "rms_displacement_along_one_axis_at_298_K_Å": {"Pt": 0.044, "Al": 0.059, "Cr": 0.052, "O": 0.066}, "rms_displacement_along_one_axis_at_0_K_Å": {"Pt": 0.023, "Al": 0.043, "Cr": 0.035, "O": 0.05}, "rms_displacement_by_axis_at_298_K_Å": {"Pt": {"a": 0.039, "b": 0.048, "c": 0.043}, "Al": {"a": 0.056, "b": 0.064, "c": 0.057}, "Cr": {"a": 0.05, "b": 0.054, "c": 0.053}, "O": {"a": 0.058, "b": 0.074, "c": 0.065}}}, "ground_state": {"method": "r²SCAN", "program": "dft", "energy_above_hull_meV_per_atom": 18, "magnetic_order": "ferromagnetic", "kind_of_order_is_decided_in_this_method": false}, "notes_on_the_results": {"notes": ["The zone's boundary is listed only where a wave doubles the cell. The softest mode there has 74% of its kinetic energy on Pt and 15% on O, and moves the atoms mostly along b. Pt moves furthest.", "It's calculated as a metal, without LO–TO splitting, so if the real crystal has a gap, the top of each band of modes may be too low.", "The forces are those of its calculated ferromagnetic order at 0 K.", "The remaining notes are on the crystal's structure and ground state.", "The magnetic order is undecided, since the lowest states are too close to rank with confidence."]}, "run_times": {"this_property": ["r²SCAN single point, 56 runs (spin-polarised): from 14 s (12 atoms, 8×8×8 k-mesh) to 1.7 min (24 atoms, 256 k-points) on 16 vCPUs, summing to 63 min.", "phonopy, phonon spectrum and thermal properties from given force constants (12 atoms): 3 s on 4 vCPUs (AMD EPYC).", "phonopy, phonon density of states from given force constants (12 atoms): 2 s on 4 vCPUs (AMD EPYC).", "phonopy, phonon dispersion from given force constants (12 atoms): 2 s on 4 vCPUs (AMD EPYC).", "Together these used 17 vCPU-hours."]}}